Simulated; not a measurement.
{"formula": "Mg3ZrCu4", "space_group": "R-3m", "property": "optical response and colour of a metal", "method": {"name": "r²SCAN", "program": "dft", "known_error": "In our tests on 21 metals, its reflectance near 633 nm missed the measured one by 4 percentage points in the median, but by 19 to 28 in copper, TiN and AuAl₂, and in an earlier test by 38 in VN."}, "notes": ["The spectrum is that of independent particles, without local fields or spin–orbit coupling. The free electrons' damping isn't calculated, but taken as 0.1 eV. The transitions between bands are smeared by 0.1 eV, and their lifetimes, which would smooth peaks and dips, are left out.", "A reflectance is a flat surface's at normal incidence, and the colour is that of its mirror reflection in daylight. They and ε are means over polarisations. The film is free-standing and has that mean ε, and the sunlight is AM1.5G. The sphere is far smaller than the wavelength, and a value for a range is a mean over photon energy. The dip is the lowest clear local minimum from 390 to 750 nm, and its place is only rough.", "r²SCAN puts the filled d bands of Cu too high, so any transitions from them begin too low, in a true metal by some tenths of an eV.", "The lowest plasmon is taken as the first energy at which ε₁ rises through zero with an ε₂ under 2, or under 5 if that zero is sharp. The strongest peak of energy loss can lie far higher. Over 8 eV ε₁ often grazes zero, so the plasmon can be many eV wide, and another zero could have counted. Its energy hasn't been tested against measurement."], "structure": {"cell": {"a": 4.454, "c": 22.002}, "sites": [["Mg", "3a", 0, 0, 0], ["Mg", "6c", 0, 0, 0.2521], ["Zr", "3b", 0, 0, 0.5], ["Cu", "6c", 0, 0, 0.1244], ["Cu", "6c", 0, 0, 0.3766]], "relaxed_in": "r²SCAN", "starting_structure": "a calculated one from the Alexandria database"}, "values": {"unscreened_plasma_energy_of_free_electrons_eV": 4.56, "least_unscreened_plasma_energy_over_polarisations_eV": 4.11, "polarisation_of_plasmon_and_onset": "along c", "lowest_plasmon_eV": 13.82, "interband_onset_eV": null, "reflectance_percent": {"450 nm": 59, "550 nm": 60, "633 nm": 60, "650 nm": 61}, "permittivity_at_633_nm": {"ε1": -7.1, "ε2": 14}, "dip_in_reflectance": {"wavelength_nm": 390, "reflectance_percent": 48}, "interband_ε2": {"0.5 eV": 82, "0.75 eV": 63, "1 eV": 47, "1.25 eV": 32, "1.5 eV": 21, "2 eV": 14, "3 eV": 9.7, "5 eV": 8.0}, "plasmonic_quality_−ε1/ε2_at_633_nm": 0.51, "colour_CIELAB": {"L*": 82, "a*": 0, "b*": 1, "C*": 1}, "sunlight_absorbed_by_an_opaque_piece_percent": 33, "daylight_through_a_10_nm_film_percent": 30, "width_of_hyperbolic_range_eV": 0.0, "absorption_of_a_small_sphere_in_water_um2_per_um3": {"400 to 700 nm": 21, "700 to 1350 nm": 4.4}, "mean_interband_ε2_from_800_to_2500_nm": 47}, "ground_state": {"method": "r²SCAN", "program": "dft", "energy_above_hull_meV_per_atom": 65, "magnetic_order": "none"}, "notes_on_the_results": {"notes": ["The free electrons' plasma energy is 4.56 eV (4.1 across c and 5.3 along c). The plasmon is given for light polarised along c, where the crystal conducts best. That polarisation's ε₁ first rises through zero at 3.94 eV, but with an ε₂ of 6.0 that is too damped to count as a plasmon. The lowest zero that is sharp, or has little loss, is the plasmon at 13.82 eV.", "For light polarised along c, the ε₂ of the transitions between bands is already over 1 at 0.3 eV, the lowest energy that is looked at, so no onset is given. A clear window, in which it stays under 1 just above the plasmon, is looked for only where the plasmon lies under 5 eV.", "At 633 nm, by axis, ε is −2.2 + 14i across c and −17 + 13i along c. Depending on the polarisation, it reflects 52% across c and 77% along c, a contrast of 25 points.", "The absorption of a small sphere of it in water has no strong, clear peak between 0.5 and 5 eV, but rises to 66 μm² per μm³ by 5 eV. The sphere's plasmon needs ε₁ near −3.5 and a small ε₂.", "From 3.95 eV to 4.34 eV, ε₁ is negative for one polarisation and positive for another, and that is the widest of several such stretches. But to count as hyperbolic it has to be larger in size than ε₂ in both, and no such range is 0.05 eV wide. Within that stretch it comes nearest at 4.12 eV, where ε is −3.5 + 7.4i across c and 0.83 + 7.1i along c."]}, "run_times": {"this_property": ["r²SCAN single point with independent-particle optics (8 atoms, 500 k-points, 104 bands, k·p interpolation between the k-points): 64 s on 4 vCPUs (AMD EPYC)."]}}